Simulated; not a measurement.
{"formula": "BaAg3Al2", "space_group": "Cmcm", "property": "plasma frequency and Fermi velocity", "method": {"name": "r²SCAN", "program": "The DFT code and BoltzTraP2 26.3.1", "known_error": "In our tests on 28 metals, its plasma frequencies missed the measured ones by 13% in the median and were mostly too high, most of all in the magnets Fe and FeSn, at 1.7 and 2.6 times the measured."}, "notes": ["BoltzTraP2 interpolated the bands from 2385 irreducible k-points. The sums over the Fermi surface are at 300 K, without spin–orbit coupling. The plasma frequency is Drude's, unscreened. All electrons are taken to have one mean free path λ, which isn't calculated. Correlations that make electrons heavier are left out."], "values": {"plasma_frequency_eV": 3.4, "rms_fermi_velocity_1e5_m_per_s": 4.71, "resistivity_times_mean_free_path_1e-16_ohm_m2": 22.2, "lowest_plasma_frequency_eV": 2.95, "highest_plasma_frequency_eV": 3.97, "resistivity_times_mean_free_path_along_best_axis_1e-16_ohm_m2": 17.7, "resistivity_times_mean_free_path_along_worst_axis_1e-16_ohm_m2": 26.5}, "structure": {"cell": {"a": 11.107, "b": 8.773, "c": 5.514}, "sites": [["Ba", "4c", 0, 0.1745, 0.25], ["Ag", "4c", 0, 0.5642, 0.25], ["Ag", "8g", 0.1999, 0.7732, 0.25], ["Al", "8e", 0.2958, 0, 0]], "relaxed_in": "r²SCAN", "starting_structure": "a calculated one from the Open Quantum Materials Database"}, "ground_state": {"method": "r²SCAN", "program": "dft", "energy_above_hull_meV_per_atom": 0, "magnetic_order": "none"}, "notes_on_the_results": {"notes": ["The plasma frequency is 3.97 eV along c, 3.19 along b and 2.95 along a, with a root mean square of 3.40. On their own k-mesh, these sums have 0.45 states per eV and atom at the Fermi level.", "The resistivity times λ is 17.7 × 10⁻¹⁶ Ω m² along c, 24.2 along b and 26.5 along a, with a harmonic mean of 22.2."]}, "run_times": {"this_property": ["r²SCAN single point with band energies, 10 runs (12 atoms, 180 k-points): from 11 s (bands at 58 k-points) to 41 s (bands at 1,193 k-points) on 16 vCPUs (AMD EPYC), summing to 3.9 min.", "BoltzTraP2, band interpolation and Boltzmann transport, 5 runs (12 atoms, 6 bands): from 3 s (58 irreducible k-points) to 29 s (2,385 irreducible k-points) on 4 vCPUs (Intel Xeon), summing to 46 s.", "Together these used 66 vCPU-minutes."]}}